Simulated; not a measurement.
{"formula": "LiInSbS4", "space_group": "Imma", "property": "relaxed structure and formation energy", "method": {"name": "r²SCAN", "program": "dft", "known_error": "On compounds other than oxides and halides in our tests, it missed measured formation enthalpies by 0.06 eV per atom and volumes by 1.6% on average. Its competing phases and elements may have used any of our builds. Put on one zero, their energies agreed within 0.13 meV per atom in nine of ten, but about one magnetic run in fifty ended in another state."}, "notes": ["A learned potential took the relaxation's first steps, and DFT finished it. No distortion of lower symmetry was looked for, except any that an order of spins or orbitals brings, so the crystal may be unstable against one.", "The values with spin–orbit coupling rest on a further run, with no atom moved. All the others leave it out.", "The hull is built from a list of measured and predicted phases of these elements, in the same method. Most of those were relaxed by a learned potential and then loosely by DFT, which in a few left the potential's cell as it was.", "The states at the Fermi level are averaged over about 0.1 eV.", "A label such as S1 counts that element's sites, in the structure's order.", "Our list of phases has no other structure of this formula, so none was compared."], "structure": {"cell": {"a": 7.566, "b": 7.583, "c": 10.91}, "sites": [["Li", "4e", 0, 0.25, 0.6156], ["In", "4a", 0, 0, 0], ["Sb", "4c", 0.25, 0.25, 0.25], ["S", "8h", 0, 0.0056, 0.244], ["S", "8i", 0.2366, 0.25, 0.0089]], "relaxed_in": "r²SCAN", "before_relaxation": {"source": "a calculated one from the Alexandria database", "space_group": "Imma", "cell": {"a": 7.633, "b": 7.653, "c": 10.98}, "sites": [["Li", "4e", 0, 0.25, 0.6162], ["In", "4a", 0, 0, 0], ["Sb", "4c", 0.25, 0.25, 0.25], ["S", "8h", 0, 0.0065, 0.2442], ["S", "8i", 0.2362, 0.25, 0.0087]]}}, "values": {"formation_energy_eV_per_atom": -0.704, "energy_above_hull_meV_per_atom": 52, "cohesive_energy_eV_per_atom": 3.32, "band_gap_eV": 0.0, "states_at_fermi_level_per_eV_per_atom": 0.38, "unenhanced_sommerfeld_coefficient_mJ_per_K2_per_mol_of_atoms": 0.89, "density_g_per_cm3": 3.95, "volume_Å3_per_atom": 22.35, "magnetic_order": "none", "formation_energy_with_spin_orbit_eV_per_atom": -0.699, "band_gap_with_spin_orbit_eV": 0.0, "states_at_fermi_level_with_spin_orbit_per_eV_per_atom": 0.38, "dimensions_of_bonding": 3, "is_polar": false, "nearest_neighbours_Å": {"Li–S": 2.41, "In–S": 2.61, "Sb–S": 2.63}, "neighbours": {"Li": "4 S (2 at 2.41 and 2 at 2.47 Å) [LiS₄ tetrahedron, angles 103 to 111°]", "In": "6 S (4 at 2.61 and 2 at 2.66 Å) [InS₆ octahedron, angles 87 to 93°]", "Sb": "6 S (2 at 2.63 and 4 at 2.65 Å) [SbS₆ octahedron]", "S1": "1 Li at 2.47 Å, 2 Sb at 2.65 Å and 1 In at 2.66 Å", "S2": "1 Li at 2.41 Å, 2 In at 2.61 Å and 1 Sb at 2.63 Å"}, "shortest_distances_of_other_pairs_Å": {"Sb–Sb": 3.78, "In–In": 3.79, "In–Sb": 3.82}, "lowest_mixture_of_other_formulas": [{"formula": "LiInS2", "space_group": "Pna2_1", "share_of_atoms": 0.571, "formation_energy_eV_per_atom": -1.134, "structure_is_from": "the Materials Project"}, {"formula": "Sb2S3", "space_group": "Pnma", "share_of_atoms": 0.357, "formation_energy_eV_per_atom": -0.304, "structure_is_from": "the Materials Project"}, {"formula": "S", "share_of_atoms": 0.071}], "energy_above_that_mixture_meV_per_atom": 52}, "notes_on_the_results": {"notes": ["Through its 4 S, Li shares corners with 6 In and 6 Sb. Through its 6 S, In shares edges with 2 In and 4 Sb, and corners with 6 Li. Through its 6 S, Sb shares edges with 4 In and 2 Sb, and corners with 6 Li.", "The formation energy is relative to bcc Li, tetragonal In, rhombohedral Sb and orthorhombic S₈.", "No lower state came from starting with parallel or opposed spins."]}, "run_times": {"relaxation_and_ground_state": ["The learned potential PET-MAD, first guess at the structure, which DFT may not use (14 atoms): 18 s on 4 vCPUs (AMD EPYC).", "r²SCAN single point, 3 runs (14 atoms): from 16 s (3×3×3 k-mesh, spin-polarised) to 20 s (5×5×5 k-mesh, light settings) on 4 vCPUs (Intel Xeon), summing to 55 s.", "r²SCAN single point, 7 runs: from 8 s (14 atoms, 5×5×5 k-mesh, spin-polarised, light settings) to 55 s (28 atoms, 64 k-points, spin-polarised, light settings) on 16 vCPUs (Intel Xeon), summing to 2.3 min.", "r²SCAN relaxation (14 atoms, 5×5×5 k-mesh, 7 steps): 13 s on 16 vCPUs (Intel Xeon).", "r²SCAN single point with band energies (14 atoms, 144 k-points, bands at 153 k-points): 14 s on 16 vCPUs (Intel Xeon).", "r²SCAN single point with density of states (14 atoms, 4×4×4 k-mesh, 8×8×8 k-mesh for the density of states): 13 s on 16 vCPUs (Intel Xeon).", "r²SCAN+SOC single point with density of states (14 atoms, 4×4×4 k-mesh, 8×8×8 k-mesh for the density of states): 46 s on 16 vCPUs (Intel Xeon).", "Together these used 65 vCPU-minutes."]}}